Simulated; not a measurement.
{"title": "Be in place of Ga, by its depth in GaAs(001)-c(4×4)β", "sort": "surface segregation", "process": "epitaxy on GaAs from the vapour, or its doping, pretreatment or contamination", "equation": "Be (deep) + Ga (shallow) → Be (shallow) + Ga (deep)", "surface": "GaAs(001)-c(4×4)β: blocks of three As dimers on a whole layer of As. It is clean.", "series": [{"series": "surface segregation, as the dopant changes (its sublattice: cation sites; crystal: GaAs; face: (001)-c(4×4)β; cover: none)", "what_changes": "the dopant", "here": "Be"}, {"series": "surface segregation, as the face changes (dopant: Be; its sublattice: cation sites; crystal: GaAs; cover: none)", "what_changes": "the face", "here": "(001)-c(4×4)β"}], "method": {"slab": "The slab has 14 atomic layers, and was built at the bulk's r²SCAN+rVV10 lattice constants. Its lowest two layers are held, as is the underside's ending of H on three dangling bonds in four. The top's reconstruction and cover were chosen, and weren't tested against others. The dopant was relaxed from the lattice's sites. No other form, such as an interstitial, was searched for. For this record DFT relaxed all but the 28 held atoms of the slab's 122 (BeGa₄₇As₆₂H₁₂), in a periodic cell of 11.30 by 11.30 Å at 90° (1.28 nm²) that is 32.5 Å high.", "dft": "Plane-wave PAW DFT in our DFT code, with a cutoff of 510 eV (around which the plane waves fade out), a 2×2 mesh of k-points shifted from Γ by 0.5 and 0.5 of a step, Gaussian smearing of 0.02 eV and a dipole correction. Structures were converged on r²SCAN+rVV10's own forces, to 0.03 eV/Å unless a doubt says otherwise, by our optimiser, in which a learned potential only chooses the next point. Each energy is then a single point with a search for lower electronic states, magnetic ones included. The values in HSE06-D3(BJ), rev-vdW-DF2 and RPBE are such single points on r²SCAN+rVV10's structures, and not those methods' own minima or saddles. RPBE has no dispersion term, so can put a state that dispersion binds, as it does a large adsorbed molecule, far too high.", "search": "Each slab was relaxed by DFT from the built lattice, with no search for rebuilt forms, so a lower form may exist.", "warnings": "The optimiser's points go through the program's interface for dynamics, which can warn of a trajectory's energy whenever the search jumps to an unrelated structure. A real change of electronic state at a given structure shows against its single point, and is then listed as a doubt."}, "known_errors": ["This sort of step missed our check against measurements. Against 6 measured segregation enthalpies on Si(001) and Ge(001), r²SCAN+rVV10 was off by 0.29 eV on average (53% of their mean size), and too low in 4. On the same structures the error was 0.30 eV (53%) in HSE06-D3(BJ), 0.26 eV (47%) in rev-vdW-DF2, 0.28 eV (51%) in RPBE. Of 9 differences over 0.3 eV between those cases, r²SCAN+rVV10 had the right sign in 8, and was off by 0.39 eV (72%) on average. The references are all one laboratory's, from growth that may not have reached equilibrium, and no compound was checked.", "On our structures, mostly of non-metals, VASP's single points repeated 133 of r²SCAN+rVV10's barriers to 0.008 eV on average (1% of their mean size), and 159 reaction energies to 0.012 eV (1%). A finer k-mesh moved such values by under 0.01 eV on average (under 1%), and by 0.17 eV at most.", "Segregation energies can depend more on the k-mesh than that average, where the dopant gives a carrier. A dopant can also give its carrier to the surface's own states, and its energy then needn't have levelled off by the deep reference's layer.", "Energies are electronic ones, extrapolated to no smearing, with no zero-point, thermal or entropy terms and no spin–orbit coupling. They hold for this slab and coverage, and the slab's size wasn't varied for this case."], "values": [{"quantity": "segregation energy to the third atomic layer", "definition": "The neutral slab's energy with the Be atom there, less that with it in the ninth atomic layer, so it's negative where the shallower site is favoured. There is one Be atom to 128 Å² of the face, so neither state is the dilute bulk's. Where a layer has several such sites, the lowest counts.", "eV": {"r²SCAN+rVV10": -0.19, "HSE06-D3(BJ)": -0.34, "rev-vdW-DF2": -0.05, "RPBE": -0.03}, "agreement": "The slab's 3 methods with dispersion agree on the sign, and span 0.29 eV, or 153% of r²SCAN+rVV10's value."}, {"quantity": "segregation energy to the fifth atomic layer", "definition": "As for the value before, at this site.", "eV": {"r²SCAN+rVV10": 0.03, "HSE06-D3(BJ)": -0.02, "rev-vdW-DF2": 0.11, "RPBE": 0.14}, "agreement": "The slab's 3 methods with dispersion lie on both sides of zero, and span 0.13 eV."}, {"quantity": "segregation energy to the seventh atomic layer", "definition": "As for the value before, at this site.", "eV": {"r²SCAN+rVV10": 0.03, "HSE06-D3(BJ)": 0.01, "rev-vdW-DF2": 0.05, "RPBE": 0.06}, "agreement": "The slab's 3 methods with dispersion agree on the sign, and span 0.04 eV."}], "notes": ["HSE06-D3(BJ)'s values are less sure, since the program warned of the state “Be in the fifth atomic layer” and the state “Be in the seventh atomic layer” (gap may close).", "In HSE06-D3(BJ) the total moment of the state “Be in the ninth atomic layer” doesn't fit the number of electrons, since levels are partly filled over the k-points. A state with a gap may lie lower in that method.", "In HSE06-D3(BJ) the atoms' moments differ much from r²SCAN+rVV10's in the state “Be in the seventh atomic layer”."], "states": {"about": "All of these are r²SCAN+rVV10's, unless a key names another method. An atom's number is its place in the cell, and a bonded neighbour is any atom within about 1.3 times the sum of the covalent radii, which at a saddle can be a mere contact. Bader's charges are left out where their basins were doubtful, and on a slab with covalent bonds between like atoms, where their signs can mislead. Löwdin's are on another scale, and are too positive by the electrons that their orbitals miss, as their mean shows. Atoms' moments are Hirshfeld's. A slab's gap and edges are those of the whole thin slab at its k-points, surface states and underside included, so they aren't the material's own. Those points omit Γ, so they can overstate even the slab's gap, and serve only to compare states. The dipole is the whole cell's, and is positive where its positive end is on top.", "each": [{"state": "Be in the third atomic layer", "formula": "BeGa₄₇As₆₂H₁₂", "forms_relaxed_by_dft": 3, "bonded_neighbours_Å": {"Be20": "As26 2.21, As28 2.23, As10 2.24, As12 2.24"}, "loewdin_charges_e": {"Be20": 1.35, "mean of all atoms": 0.03}, "moments_muB": {"cell": 0.98}, "gap_eV": {"r²SCAN+rVV10": 0.05, "HSE06-D3(BJ)": 0.14}, "band_edges_from_the_vacuum_eV": {"HSE06-D3(BJ)": {"highest_filled": -5.53, "lowest_empty": -5.39}}, "dipole_e_Å": -0.52, "positions_Å": "As10 7.13 4.40 23.55; As12 9.62 6.89 23.55; Be20 8.42 5.60 22.18; As26 9.78 4.23 21.09; As28 7.09 6.92 20.97"}, {"state": "Be in the fifth atomic layer", "formula": "BeGa₄₇As₆₂H₁₂", "forms_relaxed_by_dft": 3, "bonded_neighbours_Å": {"Be36": "As28 2.26, As43 2.27, As42 2.28, As25 2.34"}, "loewdin_charges_e": {"Be36": 1.36, "mean of all atoms": 0.03}, "moments_muB": {"cell": 0.8}, "gap_eV": {"r²SCAN+rVV10": 0.03, "HSE06-D3(BJ)": 0.04}, "dipole_e_Å": -0.52, "positions_Å": "As25 4.24 4.24 21.13; As28 6.93 6.92 20.74; Be36 5.52 5.53 19.65; As42 6.90 4.25 18.36; As43 4.25 6.89 18.35"}, {"state": "Be in the seventh atomic layer", "formula": "BeGa₄₇As₆₂H₁₂", "forms_relaxed_by_dft": 3, "bonded_neighbours_Å": {"Be50": "As42 2.27, As57 2.27, As56 2.27, As39 2.28"}, "loewdin_charges_e": {"Be50": 1.37, "mean of all atoms": 0.03}, "gap_eV": {"r²SCAN+rVV10": 0.0, "HSE06-D3(BJ)": 0.05}, "dipole_e_Å": -0.55, "positions_Å": "As39 4.28 1.49 18.16; As42 6.90 4.07 18.16; Be50 5.60 2.78 16.81; As56 6.93 1.46 15.52; As57 4.28 4.10 15.52"}, {"state": "Be in the ninth atomic layer", "formula": "BeGa₄₇As₆₂H₁₂", "forms_relaxed_by_dft": 3, "bonded_neighbours_Å": {"Be68": "As74 2.27, As75 2.28, As57 2.28, As60 2.29"}, "loewdin_charges_e": {"Be68": 1.37, "mean of all atoms": 0.03}, "gap_eV": {"r²SCAN+rVV10": 0.0, "HSE06-D3(BJ)": 0.0}, "dipole_e_Å": -0.55, "positions_Å": "As57 4.29 4.30 15.31; As60 6.93 6.93 15.35; Be68 5.61 5.62 14.01; As74 6.92 4.28 12.73; As75 4.30 6.94 12.69"}]}, "run_times": ["r²SCAN+rVV10 relaxation in our DFT code, with the learned potential PET-MAD choosing the steps, 12 runs (122 atoms): 328 to 1,215 s each on 32 vCPUs (AMD EPYC, Intel Xeon).", "r²SCAN+rVV10 single point in our DFT code, with a search for lower electronic states, 12 runs (122 atoms): 262 to 1,578 s each on 32 vCPUs (AMD EPYC, Intel Xeon).", "rev-vdW-DF2 single point in our DFT code, with a search for lower electronic states, 4 runs (122 atoms): 217 to 373 s each on 32 vCPUs (AMD EPYC, AMD EPYC 9755, Intel Xeon).", "RPBE single point in our DFT code, with a search for lower electronic states, 4 runs (122 atoms): 151 to 509 s each on 32 vCPUs (AMD EPYC, Intel Xeon).", "HSE06-D3(BJ) single point in our DFT code, with a search for lower electronic states, 4 runs (122 atoms): 38 to 44 s each on one H100."]}